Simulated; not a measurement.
{"series": "Pt(CH3)(CO)* → Pt(CH3)* + CO*, on the clean faces of conductors", "what_changes": "the face", "about": "These values are gathered from the members' own records, and the series may have further members that aren't given here. A pair of members is compared in the methods that have both. The methods disagree on it if two put it in opposite orders, each by more than any stated margin, and it's otherwise too close to tell if one is within that margin. Signs are counted likewise. A percentage is null where the mean size is within the margin. Agreement between methods doesn't show that they're right.", "quantities": [{"quantity": "the reaction's energy, in eV", "methods_and_checks": ["Plane-wave PAW DFT. rev-vdW-DF2 made the structures and vibrations, from starts that learned potentials proposed, and r²SCAN+rVV10, optB88-vdW and RPBE are single points on those structures. optB88-vdW is close kin to rev-vdW-DF2, so their agreement shows little, and RPBE has no dispersion, so it binds large fragments too weakly. A star marks what is adsorbed. Each fragment is alone in its cell on a clean face, where a film that grows is crowded and rough. Energies are electronic, with no zero-point energy unless they say so. Against 9 binding energies of H, O and small molecules on Ru, Rh and Ir, derived from measurements, the mean absolute error was 0.33 eV (29% of the mean size) in rev-vdW-DF2, 0.49 (43%) in r²SCAN+rVV10, 0.33 (29%) in optB88-vdW and 0.29 (25%) in RPBE. In rev-vdW-DF2, all of them were too strong. RPBE's error is mostly that of NH₃ and two alkanes, which it binds too weakly or not at all. In rev-vdW-DF2, 7 differences between them of over 0.2 eV (0.61 on average) were 25% off, and 100% had the right sign. So rev-vdW-DF2 missed our pass mark (0.2 eV and 25%, with differences under 50% off and 85% right in sign). Trends between faces are barely tested. No measured case had a halogen, a precursor or a large ligand, or was on Mo or a compound. In all 26 whole reactions that were checked against tabulated enthalpies (of metal halides, carbonyls and RuO₄), all four methods put the way from the gaseous precursor to the film too far uphill, by a mean 1.6 to 1.9 eV a molecule (47% to 57% of the mean size). Their spread doesn't show this error, and how it's shared among the steps is unknown."], "members": [{"member": "Pt(111)", "rev-vdW-DF2": 0.0, "r²SCAN+rVV10": -0.04, "optB88-vdW": 0.04, "RPBE": 0.02}, {"member": "PtSi(011)", "note": "Pt(CH3)(CO)* has a pose 0.21 eV lower in rev-vdW-DF2 that counts as broken, though its Pt–C distance is only 2.67 Å, so its energy depends on where a bond is taken to end.", "rev-vdW-DF2": 0.74, "r²SCAN+rVV10": 0.76, "optB88-vdW": 0.71, "RPBE": 0.62}], "agreement": {"margin": 0.05, "all methods but RPBE": {"on_each_member's_sign": {"agree": 1, "disagree": 0, "too_close_to_tell": 1}, "on_each_pair's_order": {"agree": 1, "disagree": 0}}, "all methods": {"on_each_member's_sign": {"agree": 1, "disagree": 0, "too_close_to_tell": 1}, "on_each_pair's_order": {"agree": 1, "disagree": 0}}, "r²SCAN+rVV10 against rev-vdW-DF2": {"on_each_member's_sign": {"agree": 1, "disagree": 0, "too_close_to_tell": 1}, "on_each_pair's_order": {"agree": 1, "disagree": 0}, "mean_difference": -0.01, "mean_absolute_difference_as_percent_of_the_mean_size": 8.1, "mean_absolute_difference_in_changes_between_members_as_percent_of_their_mean_size": 8.1}, "optB88-vdW against rev-vdW-DF2": {"on_each_member's_sign": {"agree": 1, "disagree": 0, "too_close_to_tell": 1}, "on_each_pair's_order": {"agree": 1, "disagree": 0}, "mean_difference": 0.005, "mean_absolute_difference_as_percent_of_the_mean_size": 9.5, "mean_absolute_difference_in_changes_between_members_as_percent_of_their_mean_size": 9.5}, "RPBE against rev-vdW-DF2": {"on_each_member's_sign": {"agree": 1, "disagree": 0, "too_close_to_tell": 1}, "on_each_pair's_order": {"agree": 1, "disagree": 0}, "mean_difference": -0.05, "mean_absolute_difference_as_percent_of_the_mean_size": 18.9, "mean_absolute_difference_in_changes_between_members_as_percent_of_their_mean_size": 18.9}}}, {"quantity": "the barrier, as the rise from the reactants to the highest of them, the top and the products, in eV", "methods_and_checks": ["Plane-wave PAW DFT. rev-vdW-DF2 made the structures and vibrations, from starts that learned potentials proposed, and r²SCAN+rVV10, optB88-vdW and RPBE are single points on those structures. optB88-vdW is close kin to rev-vdW-DF2, so their agreement shows little, and RPBE has no dispersion, so it binds large fragments too weakly. A star marks what is adsorbed. Each fragment is alone in its cell on a clean face, where a film that grows is crowded and rough. Energies are electronic, with no zero-point energy unless they say so. Against 15 barriers of small molecules on Ru, Rh, Ir and NiAl, derived from measurements (three are those of functionals that match molecular beams, one of them RPBE), the mean absolute error was 0.41 eV (46% of the mean size) in rev-vdW-DF2, 0.50 (55%) in r²SCAN+rVV10, 0.35 (39%) in optB88-vdW and 0.16 (18%) in RPBE. On average rev-vdW-DF2 put the 7 from the gas 0.56 eV (77%) too low, the 5 splittings on the surface 0.29 eV (31%) too low and the 3 recombinations 0.28 eV (22%) too high. In rev-vdW-DF2, 29 differences between them of over 0.2 eV (0.87 on average) were 58% off, and 86% had the right sign. So rev-vdW-DF2 missed our pass mark (0.2 eV and 25%, with differences under 50% off and 85% right in sign). RPBE met it. Trends between faces are barely tested. No measured case had a halogen, a precursor or a large ligand, or was on Mo or a silicide. In all 26 whole reactions that were checked against tabulated enthalpies (of metal halides, carbonyls and RuO₄), all four methods put the way from the gaseous precursor to the film too far uphill, by a mean 1.6 to 1.9 eV a molecule (47% to 57% of the mean size). Their spread doesn't show this error, and how it's shared among the steps is unknown."], "members": [{"member": "Pt(111)", "rev-vdW-DF2": 0.35, "r²SCAN+rVV10": 0.32, "optB88-vdW": 0.34, "RPBE": 0.39}, {"member": "PtSi(011)", "note": "Pt(CH3)(CO)* has a pose 0.21 eV lower in rev-vdW-DF2 that counts as broken, though its Pt–C distance is only 2.67 Å, so its energy depends on where a bond is taken to end.", "rev-vdW-DF2": 0.99, "r²SCAN+rVV10": 1.14, "optB88-vdW": 0.93, "RPBE": 1.1}], "agreement": {"margin": 0.05, "all methods but RPBE": {"on_each_member's_sign": {"agree": 2, "disagree": 0}, "on_each_pair's_order": {"agree": 1, "disagree": 0}}, "all methods": {"on_each_member's_sign": {"agree": 2, "disagree": 0}, "on_each_pair's_order": {"agree": 1, "disagree": 0}}, "r²SCAN+rVV10 against rev-vdW-DF2": {"on_each_member's_sign": {"agree": 2, "disagree": 0}, "on_each_pair's_order": {"agree": 1, "disagree": 0}, "mean_difference": 0.06, "mean_absolute_difference_as_percent_of_the_mean_size": 13.4, "mean_absolute_difference_in_changes_between_members_as_percent_of_their_mean_size": 28.1}, "optB88-vdW against rev-vdW-DF2": {"on_each_member's_sign": {"agree": 2, "disagree": 0}, "on_each_pair's_order": {"agree": 1, "disagree": 0}, "mean_difference": -0.035, "mean_absolute_difference_as_percent_of_the_mean_size": 5.2, "mean_absolute_difference_in_changes_between_members_as_percent_of_their_mean_size": 7.8}, "RPBE against rev-vdW-DF2": {"on_each_member's_sign": {"agree": 2, "disagree": 0}, "on_each_pair's_order": {"agree": 1, "disagree": 0}, "mean_difference": 0.075, "mean_absolute_difference_as_percent_of_the_mean_size": 11.2, "mean_absolute_difference_in_changes_between_members_as_percent_of_their_mean_size": 10.9}}}]}